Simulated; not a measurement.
{"formula": "C14H14Cl2N2O4", "space_group": "P2_1", "property": "relaxed structure and formation energy", "method": {"name": "r²SCAN+rVV10", "program": "dft", "known_error": "On molecular and organic crystals with hydrogen in our tests, none with a Hubbard U, it put 14 formation energies 0.1 eV per atom below their measured enthalpies, and made volumes 5% too small, on average. Its competing phases and elements may have used any of our builds. Put on one zero, their energies agreed within 0.13 meV per atom in nine of ten, but about one magnetic run in fifty ended in another state."}, "notes": ["The hull is built from a list of measured and predicted phases of these elements, in the same method. Most of those were relaxed by a learned potential and then loosely by DFT, which in a few left the potential's cell as it was.", "The formation energy leaves out zero-point energy, which matters with so much hydrogen, and in our tests those of compounds rich in N–H bonds lay 0.06 to 0.19 eV per atom below their measured enthalpies.", "The cohesive energy is relative to free atoms, and not to free molecules.", "An organic compound can lie far above the hull and still keep, since its bonds change only over high barriers.", "The groups are judged by their atoms' distances, and leave out bonds to metals.", "A label such as C1 counts that element's sites, in the structure's order.", "The formation energy is relative to graphite, H₂ molecules, O₂ molecules, N₂ molecules and Cl₂ molecules.", "Our list of phases has no other structure of this formula, so none was compared.", "In a crystal of molecules, the gap in r²SCAN+rVV10 was typically 35 to 45% narrower than by G₀W₀ in our tests."], "values": {"formation_energy_eV_per_atom": -0.311, "energy_above_hull_meV_per_atom": 249, "cohesive_energy_eV_per_atom": 4.87, "band_gap_eV": 3.98, "gap_is_direct": false, "least_direct_gap_eV": 4.11, "density_g_per_cm3": 1.56, "volume_Å3_per_atom": 10.19, "magnetic_order": "none", "covalent_groups_of_non_metals_per_formula_unit": {"C14H14Cl2N2O4": 1}, "dimensions_of_bonding": 0, "is_polar": true, "nearest_neighbours_Å": {"H–N": 1.02, "C–H": 1.08, "C–O": 1.21, "C–C": 1.39, "C–Cl": 1.77}, "neighbours": {"C1": "2 O at 1.21 and 1.34 Å (124° apart) and 1 C at 1.51 Å", "C2 and C6": "2 H at 1.09 Å (107 to 110° apart), 1 C at 1.51 to 1.52 Å and 1 Cl at 1.77 to 1.78 Å (C–C–Cl 112°)", "C3": "2 H at 1.09 Å (107° apart) and 2 C at 1.50 and 1.54 Å (C–C–C 105°)", "C4": "1 H at 1.09 Å, 1 O at 1.44 Å and 2 C at 1.54 and 1.56 Å", "C5": "1 O at 1.22 Å, 1 N at 1.37 Å and 1 C at 1.52 Å", "C7 and C10": "3 C at 1.39 to 1.51 Å", "C8, C12, C13 and C14": "1 H at 1.08 to 1.09 Å and 2 C at 1.39 Å (C–C–C 119 to 121°)", "C9": "1 H at 1.09 Å, 1 N at 1.45 Å and 2 C at 1.51 and 1.56 Å", "C11": "1 O at 1.24 Å and 2 N at 1.33 and 1.40 Å", "H1, H2, H3, H4, H5, H7, H8, H9, H10, H11, H13 and H14": "1 C at 1.08 to 1.09 Å", "H6 and H12": "1 N at 1.02 to 1.03 Å, facing 1 O at 1.75 to 1.87 Å (N–H···O 134 to 169°)", "O1, O3 and O4": "1 C at 1.21 to 1.24 Å", "O2": "2 C at 1.34 and 1.44 Å (116° apart)", "N1 and N2": "1 H at 1.02 to 1.03 Å and 2 C at 1.33 to 1.45 Å (C–N–C 122 to 128°)", "Cl1 and Cl2": "1 C at 1.77 to 1.78 Å"}, "lowest_mixture_of_other_formulas": [{"formula": "C", "share_of_atoms": 0.375}, {"formula": "NH4Cl", "space_group": "P-43m", "share_of_atoms": 0.333, "formation_energy_eV_per_atom": -0.706, "structure_is_from": "the Materials Project"}, {"formula": "H2O", "space_group": "R-3", "share_of_atoms": 0.25, "formation_energy_eV_per_atom": -1.067, "structure_is_from": "the Materials Project"}, {"formula": "CO2", "space_group": "Pa-3", "share_of_atoms": 0.042, "formation_energy_eV_per_atom": -1.384, "structure_is_from": "the Materials Project"}], "energy_above_that_mixture_meV_per_atom": 249}, "structure": {"cell": {"a": 10.995, "b": 4.513, "c": 15.186, "beta": 103.08}, "sites": [["C", "2a", 0.0396, 0.0108, 0.2782], ["C", "2a", 0.1199, 0.854, 0.2245], ["C", "2a", 0.1475, 0.4411, 0.5907], ["C", "2a", 0.1618, 0.4971, 0.6924], ["C", "2a", 0.2373, 0.7545, 0.9479], ["C", "2a", 0.2482, 0.5659, 0.0321], ["C", "2a", 0.2519, 0.2332, 0.5847], ["C", "2a", 0.2765, 0.0978, 0.5083], ["C", "2a", 0.2878, 0.356, 0.742], ["C", "2a", 0.3302, 0.1844, 0.6691], ["C", "2a", 0.3675, 0.1214, 0.8885], ["C", "2a", 0.3785, 0.9079, 0.5185], ["C", "2a", 0.4337, 0, 0.6794], ["C", "2a", 0.4566, 0.8593, 0.6033], ["H", "2a", 0.0758, 0.8801, 0.1529], ["H", "2a", 0.0553, 0.3489, 0.561], ["H", "2a", 0.1272, 0.6195, 0.2419], ["H", "2a", 0.1555, 0.6494, 0.5557], ["H", "2a", 0.1577, 0.7318, 0.7073], ["H", "2a", 0.1927, 0.061, 0.8152], ["H", "2a", 0.2172, 0.1396, 0.4421], ["H", "2a", 0.2583, 0.711, 0.0908], ["H", "2a", 0.3313, 0.4269, 0.0428], ["H", "2a", 0.3548, 0.5309, 0.7689], ["H", "2a", 0.3978, 0.7957, 0.46], ["H", "2a", 0.4192, 0.8713, 1.0041], ["H", "2a", 0.4639, 0.213, 0.3904], ["H", "2a", 0.4959, -0.0317, 0.7453], ["O", "2a", 0.0617, 0.2437, 0.3175], ["O", "2a", 0.0641, 0.3522, 0.7259], ["O", "2a", 0.145, 0.7628, 0.8859], ["O", "2a", 0.4709, 0.2433, 0.9013], ["N", "2a", 0.2738, 0.1722, 0.8174], ["N", "2a", 0.344, 0.917, 0.9518], ["Cl", "2a", 0.1159, 0.3373, 0.0257], ["Cl", "2a", 0.2729, 1.0072, 0.2448]], "relaxed_in": "r²SCAN+rVV10", "before_relaxation": {"source": "a measured one from the Crystallography Open Database", "space_group": "P2_1", "cell": {"a": 11.409, "b": 4.595, "c": 15.667, "beta": 105.08}, "sites": [["C", "2a", 0.0263, 0, 0.2851], ["C", "2a", 0.1012, 0.858, 0.2308], ["C", "2a", 0.1481, 0.38, 0.5918], ["C", "2a", 0.1694, 0.468, 0.6893], ["C", "2a", 0.2408, 0.786, 0.9484], ["C", "2a", 0.2473, 0.617, 0.0331], ["C", "2a", 0.2562, 0.193, 0.5886], ["C", "2a", 0.2812, 0.058, 0.5168], ["C", "2a", 0.2925, 0.335, 0.741], ["C", "2a", 0.3362, 0.169, 0.6714], ["C", "2a", 0.3697, 0.123, 0.8876], ["C", "2a", 0.3836, 0.891, 0.5275], ["C", "2a", 0.4405, 0.009, 0.6819], ["C", "2a", 0.463, 0.872, 0.6098], ["H", "2a", 0.0628, 0.9053, 0.1699], ["H", "2a", 0.075, 0.2862, 0.5726], ["H", "2a", 0.1042, 0.6692, 0.2422], ["H", "2a", 0.1442, 0.5618, 0.5557], ["H", "2a", 0.1713, 0.6874, 0.6947], ["H", "2a", 0.211, 0.007, 0.818], ["H", "2a", 0.2273, 0.094, 0.4597], ["H", "2a", 0.253, 0.7668, 0.0798], ["H", "2a", 0.3179, 0.5131, 0.0453], ["H", "2a", 0.3476, 0.5035, 0.7632], ["H", "2a", 0.3997, 0.8058, 0.4786], ["H", "2a", 0.406, 0.927, 0.993], ["H", "2a", 0.4645, 0.277, 0.3831], ["H", "2a", 0.4965, 0.0063, 0.7385], ["O", "2a", 0.0494, 0.214, 0.3267], ["O", "2a", 0.0767, 0.348, 0.7257], ["O", "2a", 0.1507, 0.789, 0.8868], ["O", "2a", 0.4685, 0.248, 0.9021], ["N", "2a", 0.2809, 0.154, 0.8136], ["N", "2a", 0.3446, 0.941, 0.9517], ["Cl", "2a", 0.1213, 0.3953, 0.0263], ["Cl", "2a", 0.2476, 0.9902, 0.2536]]}}, "measured": ["The calculation began from the structure of COD 2011517 (Eishima et al., Acta Crystallographica C, 2000, doi:10.1107/S010827010001129X)."], "notes_on_the_results": {"notes": ["DFT reaches this structure both by itself and after a learned potential has taken the relaxation's first steps. No distortion of lower symmetry was looked for, except any that an order of spins or orbitals brings, so the crystal may be unstable against one.", "Its volume ends 7% smaller than in the measured structure from which it began. The calculation leaves out thermal and zero-point expansion.", "The strongest bonds, judged by their lengths, form separate C₁₄H₁₄O₄N₂Cl₂ groups, and the shortest contact between those is H–O at 1.75 Å. Between atoms other than H it is O–N at 2.77 Å.", "No moments survive from a start with parallel spins.", "The band gap is indirect, from the zone-boundary point k = (0.5, 0.5, 0) to Γ. The least direct gap lies at the zone-boundary point k = (0.5, 0.5, −0.5). Here k is in the reciprocal axes of the conventional cell."]}, "run_times": {"relaxation_and_ground_state": ["The learned potential PET-MAD, first guess at the structure, which DFT may not use (72 atoms): 44 s on 4 vCPUs (AMD EPYC).", "r²SCAN+rVV10 single point, 2 runs (72 atoms, 16 k-points, spin-polarised): 26 to 36 s each on 16 vCPUs (Intel Xeon).", "r²SCAN+rVV10 relaxation, 3 runs (72 atoms): from 57 s (60 k-points, 2 steps) to 2.0 min (15 k-points, 21 steps) on 16 vCPUs (Intel Xeon), summing to 5.0 min.", "r²SCAN+rVV10 single point with band energies, 2 runs (72 atoms, 16 k-points): 70 s (bands at 29 k-points) and 89 s (bands at 64 k-points) on 16 vCPUs (Intel Xeon).", "Together these used 2.4 vCPU-hours."]}}